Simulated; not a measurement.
{"series": "Ions by the loss of H from AlH₃₋ₙ(NH2)ₙ, in the gas", "what_changes": "the number of H ligands that NH2 replaces, n", "about": "These values are gathered from the members' own records, and the series may have further members that aren't given here. A pair of members is compared in the methods that have both. The methods disagree on it if two put it in opposite orders, each by more than any stated margin, and it's otherwise too close to tell if one is within that margin. Signs are counted likewise. A percentage is null where the mean size is within the margin. Agreement between methods doesn't show that they're right.", "quantities": [{"quantity": "the threshold at 0 K of dissociative attachment, with the electron on what is lost, in eV", "methods_and_checks": ["A threshold is the least energy that an electron has to bring for the parts at rest, with no barrier or resonance calculated, and a negative one means that the step gives out energy. Single points in PySCF, in a triple-zeta basis with diffuse functions (quadruple zeta for CCSD(T)), on ωB97X-D3(BJ) structures, with a shared spin–orbit shift and, unless the value is vertical, zero-point energy. A member may never have been made. Each ion has the lowest form that any start reached. Other isomers weren't searched for, and may lie lower. Thresholds of attachment aren't checked against measurements."], "members": [{"member": "e⁻ + AlH3 → AlH2 + H⁻", "ωB97M-V": 2.88, "PBE0-D3(BJ)": 2.79, "r²SCAN-D4": 2.73, "B2GP-PLYP-D3(BJ)": 3.0, "CCSD(T)": 2.88}, {"member": "e⁻ + AlH2(NH2) → AlH(NH2) + H⁻", "ωB97M-V": 2.96, "PBE0-D3(BJ)": 2.85, "r²SCAN-D4": 2.79, "B2GP-PLYP-D3(BJ)": 3.06, "CCSD(T)": 2.93}, {"member": "e⁻ + AlH(NH2)2 → Al(NH2)2 + H⁻", "ωB97M-V": 3.06, "PBE0-D3(BJ)": 2.93, "r²SCAN-D4": 2.87, "B2GP-PLYP-D3(BJ)": 3.13, "CCSD(T)": 3.01}], "agreement": {"margin": 0.05, "all methods": {"on_each_member's_sign": {"agree": 3, "disagree": 0}, "on_each_pair's_order": {"agree": 2, "disagree": 0, "too_close_to_tell": 1}}, "PBE0-D3(BJ) against ωB97M-V": {"on_each_member's_sign": {"agree": 3, "disagree": 0}, "on_each_pair's_order": {"agree": 3, "disagree": 0}, "mean_difference": -0.11, "mean_absolute_difference_as_percent_of_the_mean_size": 3.7, "mean_absolute_difference_in_changes_between_members_as_percent_of_their_mean_size": 22.2}, "r²SCAN-D4 against ωB97M-V": {"on_each_member's_sign": {"agree": 3, "disagree": 0}, "on_each_pair's_order": {"agree": 3, "disagree": 0}, "mean_difference": -0.17, "mean_absolute_difference_as_percent_of_the_mean_size": 5.7, "mean_absolute_difference_in_changes_between_members_as_percent_of_their_mean_size": 22.2}, "B2GP-PLYP-D3(BJ) against ωB97M-V": {"on_each_member's_sign": {"agree": 3, "disagree": 0}, "on_each_pair's_order": {"agree": 3, "disagree": 0}, "mean_difference": 0.0967, "mean_absolute_difference_as_percent_of_the_mean_size": 3.3, "mean_absolute_difference_in_changes_between_members_as_percent_of_their_mean_size": 27.8}, "CCSD(T) against ωB97M-V": {"on_each_member's_sign": {"agree": 3, "disagree": 0}, "on_each_pair's_order": {"agree": 2, "disagree": 0, "too_close_to_tell": 1}, "mean_difference": -0.0267, "mean_absolute_difference_as_percent_of_the_mean_size": 0.9, "mean_absolute_difference_in_changes_between_members_as_percent_of_their_mean_size": 27.8}}}, {"quantity": "the threshold at 0 K of dissociative ionisation, in eV", "methods_and_checks": ["A threshold is the least energy that an electron has to bring for the parts at rest, with no barrier or resonance calculated, and a negative one means that the step gives out energy. Single points in PySCF, in a triple-zeta basis with diffuse functions (quadruple zeta for CCSD(T)), on ωB97X-D3(BJ) structures, with a shared spin–orbit shift and, unless the value is vertical, zero-point energy. A member may never have been made. Each ion has the lowest form that any start reached. Other isomers weren't searched for, and may lie lower. The check that follows covers only the members that are marked as within it. On 16 measured thresholds of dissociative ionisation (of halomethanes, three hydrides and three carbonyls), ωB97M-V is off by a mean of 0.25 eV (2.1%), which passes the limit of 3% that was set beforehand, as do its trends."], "members": [{"member": "e⁻ + AlH3 → AlH2⁺ + H + 2 e⁻", "ωB97M-V": 10.61, "PBE0-D3(BJ)": 10.59, "r²SCAN-D4": 10.69, "B2GP-PLYP-D3(BJ)": 10.57, "CCSD(T)": 10.69}, {"member": "e⁻ + AlH2(NH2) → AlH(NH2)⁺ + H + 2 e⁻", "ωB97M-V": 10.43, "PBE0-D3(BJ)": 10.39, "r²SCAN-D4": 10.49, "B2GP-PLYP-D3(BJ)": 10.39, "CCSD(T)": 10.52}, {"member": "e⁻ + AlH(NH2)2 → Al(NH2)2⁺ + H + 2 e⁻", "ωB97M-V": 10.3, "PBE0-D3(BJ)": 10.23, "r²SCAN-D4": 10.31, "B2GP-PLYP-D3(BJ)": 10.25, "CCSD(T)": 10.38}], "agreement": {"margin": 0.05, "all methods": {"on_each_member's_sign": {"agree": 3, "disagree": 0}, "on_each_pair's_order": {"agree": 3, "disagree": 0}}, "PBE0-D3(BJ) against ωB97M-V": {"on_each_member's_sign": {"agree": 3, "disagree": 0}, "on_each_pair's_order": {"agree": 3, "disagree": 0}, "mean_difference": -0.0433, "mean_absolute_difference_as_percent_of_the_mean_size": 0.4, "mean_absolute_difference_in_changes_between_members_as_percent_of_their_mean_size": 16.1}, "r²SCAN-D4 against ωB97M-V": {"on_each_member's_sign": {"agree": 3, "disagree": 0}, "on_each_pair's_order": {"agree": 3, "disagree": 0}, "mean_difference": 0.05, "mean_absolute_difference_as_percent_of_the_mean_size": 0.5, "mean_absolute_difference_in_changes_between_members_as_percent_of_their_mean_size": 22.6}, "B2GP-PLYP-D3(BJ) against ωB97M-V": {"on_each_member's_sign": {"agree": 3, "disagree": 0}, "on_each_pair's_order": {"agree": 3, "disagree": 0}, "mean_difference": -0.0433, "mean_absolute_difference_as_percent_of_the_mean_size": 0.4, "mean_absolute_difference_in_changes_between_members_as_percent_of_their_mean_size": 3.2}, "CCSD(T) against ωB97M-V": {"on_each_member's_sign": {"agree": 3, "disagree": 0}, "on_each_pair's_order": {"agree": 3, "disagree": 0}, "mean_difference": 0.0833, "mean_absolute_difference_as_percent_of_the_mean_size": 0.8, "mean_absolute_difference_in_changes_between_members_as_percent_of_their_mean_size": 3.2}}}, {"quantity": "the threshold at 0 K of dissociative attachment, with the electron on what remains, in eV", "methods_and_checks": ["A threshold is the least energy that an electron has to bring for the parts at rest, with no barrier or resonance calculated, and a negative one means that the step gives out energy. Single points in PySCF, in a triple-zeta basis with diffuse functions (quadruple zeta for CCSD(T)), on ωB97X-D3(BJ) structures, with a shared spin–orbit shift and, unless the value is vertical, zero-point energy. A member may never have been made. Each ion has the lowest form that any start reached. Other isomers weren't searched for, and may lie lower. Thresholds of attachment aren't checked against measurements."], "members": [{"member": "e⁻ + AlH3 → AlH2⁻ + H", "ωB97M-V": 2.53, "PBE0-D3(BJ)": 2.38, "r²SCAN-D4": 2.48, "B2GP-PLYP-D3(BJ)": 2.58, "CCSD(T)": 2.48}, {"member": "e⁻ + AlH2(NH2) → AlH(NH2)⁻ + H", "ωB97M-V": 2.7, "PBE0-D3(BJ)": 2.57, "r²SCAN-D4": 2.67, "B2GP-PLYP-D3(BJ)": 2.73, "CCSD(T)": 2.66}, {"member": "e⁻ + AlH(NH2)2 → Al(NH2)2⁻ + H", "ωB97M-V": 2.7, "PBE0-D3(BJ)": 2.57, "r²SCAN-D4": 2.67, "B2GP-PLYP-D3(BJ)": 2.69, "CCSD(T)": 2.64}], "agreement": {"margin": 0.05, "all methods": {"on_each_member's_sign": {"agree": 3, "disagree": 0}, "on_each_pair's_order": {"agree": 2, "disagree": 0, "too_close_to_tell": 1}}, "PBE0-D3(BJ) against ωB97M-V": {"on_each_member's_sign": {"agree": 3, "disagree": 0}, "on_each_pair's_order": {"agree": 2, "disagree": 0, "too_close_to_tell": 1}, "mean_difference": -0.137, "mean_absolute_difference_as_percent_of_the_mean_size": 5.2, "mean_absolute_difference_in_changes_between_members_as_percent_of_their_mean_size": 11.8}, "r²SCAN-D4 against ωB97M-V": {"on_each_member's_sign": {"agree": 3, "disagree": 0}, "on_each_pair's_order": {"agree": 2, "disagree": 0, "too_close_to_tell": 1}, "mean_difference": -0.0367, "mean_absolute_difference_as_percent_of_the_mean_size": 1.4, "mean_absolute_difference_in_changes_between_members_as_percent_of_their_mean_size": 11.8}, "B2GP-PLYP-D3(BJ) against ωB97M-V": {"on_each_member's_sign": {"agree": 3, "disagree": 0}, "on_each_pair's_order": {"agree": 2, "disagree": 0, "too_close_to_tell": 1}, "mean_difference": 0.0233, "mean_absolute_difference_as_percent_of_the_mean_size": 1.1, "mean_absolute_difference_in_changes_between_members_as_percent_of_their_mean_size": 35.3}, "CCSD(T) against ωB97M-V": {"on_each_member's_sign": {"agree": 3, "disagree": 0}, "on_each_pair's_order": {"agree": 2, "disagree": 0, "too_close_to_tell": 1}, "mean_difference": -0.05, "mean_absolute_difference_as_percent_of_the_mean_size": 1.9, "mean_absolute_difference_in_changes_between_members_as_percent_of_their_mean_size": 11.8}}}]}